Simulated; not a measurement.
{"formula": "Y8Ge3PSe4", "space_group": "R-3m", "property": "electric field gradients and quadrupole couplings", "method": {"name": "r²SCAN", "program": "dft", "known_error": "In our tests on 74 crystals, 83 quadrupole couplings of various elements lay typically 10% from the measured ones, and within 25% four times in five, though small ones can be far off."}, "notes": ["The gradients are for atoms at rest. Vzz is the tensor's principal value of largest size. A coupling is the size of eQVzz/h, for the isotope's tabulated quadrupole moment Q (Stone, IAEA, INDC(NDS)-0833, 2021). A site's number counts its element's sites in the structure's order."], "caution": "Some of these results are doubtful; see the notes after them.", "values": {"sites": {"Y1": {"Vzz_1e21_V_per_m2": 0.73, "asymmetry": 0.0}, "Y2": {"Vzz_1e21_V_per_m2": 1.81, "asymmetry": 0.51}, "Ge": {"Vzz_1e21_V_per_m2": 0.71, "asymmetry": 0.32, "Vzz_axis": "at 62° to its shortest bond (to Y)", "isotope": "73Ge", "quadrupole_coupling_size_MHz": 3.39, "highest_NQR_line_MHz": 0.56}, "P": {"Vzz_1e21_V_per_m2": 0.8, "asymmetry": 0.0}, "Se1": {"Vzz_1e21_V_per_m2": -1.89, "asymmetry": 0.0}, "Se2": {"Vzz_1e21_V_per_m2": -2.08, "asymmetry": 0.5}}}, "structure": {"cell": {"a": 8.215, "c": 20.287}, "sites": [["Y", "6c", 0, 0, 0.2454], ["Y", "18h", 0.1665, 0.8335, 0.5776], ["Ge", "9d", 0.5, 0, 0.5], ["P", "3b", 0, 0, 0.5], ["Se", "3a", 0, 0, 0], ["Se", "9e", 0.5, 0, 0]], "relaxed_in": "r²SCAN", "starting_structure": "a calculated one from the Alexandria database"}, "ground_state": {"method": "r²SCAN", "program": "dft", "energy_above_hull_meV_per_atom": 2, "magnetic_order": "none"}, "notes_on_the_results": {"notes": ["At Ge, a coarser mesh of k-points changes the gradient by 19%.", "By Löwdin's projections, Ge's p orbital along the axis of Vzz holds 1.17 electrons, and the two across it 1.14 each on average. These counts move charge from anions to cations, so they compare only between sites with like neighbours, and to about 0.03 electron. In our tests an imbalance of under 0.2 electron followed the gradient poorly.", "At Y1, Y2, P, Se1 and Se2, a coarser mesh of k-points may change the gradient by up to a quarter, or by 0.04 × 10²¹ V/m² where it is small."]}, "run_times": {"this_property": ["r²SCAN single point with electric field gradients, 2 runs (16 atoms): 10 s (6×6×6 k-mesh) and 19 s (8×8×8 k-mesh) on 16 vCPUs (AMD EPYC).", "r²SCAN single point (16 atoms, 8×8×8 k-mesh): 26 s on 16 vCPUs (AMD EPYC).", "Together these used 15 vCPU-minutes."]}}